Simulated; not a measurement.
{"formula": "Fe6IrPt", "space_group": "P4/mmm", "property": "magnetocrystalline anisotropy and orbital moments", "method": {"name": "r²SCAN with spin–orbit coupling, in the projected form, by second variation, summed by tetrahedra, without the spins' canting", "program": "dft", "known_error": "On 20 ferromagnetic metals in our tests, given their measured structures and orders, it had the measured easy direction for 16 and the anisotropy constant within a factor of two for 10, but another order can reverse its sign. r²SCAN has no unique form for spins that can tilt. On 60 random magnets with small cells, in the DFT code but with smearing, older PAW data and coarser k-meshes, the spin–orbit part in its multicollinear form, which we trust less, differed from the projected form's by a median of 21%, and had the other sign for 6."}, "notes": ["These values belong to the calculated collinear order, which may well not be the real one, and another order would have others.", "With so heavy an element, second variation can be a third off a self-consistent result.", "The anisotropy is for 0 K, and includes the dipolar energy. We haven't tested the orbital moments against measurements.", "An element's sites are numbered as they come in the structure.", "The remaining notes are on the crystal's structure and ground state.", "r²SCAN puts the magnetic metals Cr, Fe and Co too low in energy beside many of their compounds, so one that has been made can seem unstable, most of all where that element is among its competing phases.", "The magnetic orders were compared without spin–orbit coupling, which is strong on Ir, and can change which is lowest.", "r²SCAN can give a metal moments that are too large, or that the real one lacks, and can choose the wrong order."], "values": {"anisotropy_constant_MJ_per_m3": -5.29, "anisotropy_energy_meV_per_magnetic_atom": -0.57, "easy_plane_at_right_angles_to": "c", "direction_is_clear_of_the_k_point_error": true, "field_that_turns_it_out_of_the_plane_T": 6.2, "spin_magnetisation_T": 2.15, "orbital_moments_μB": {"spins along c": {"Fe1": 0.059, "Fe2": 0.096, "Ir": 0.107, "Pt": 0.126}, "spins along a": {"Fe1": 0.056, "Fe2": 0.08, "Ir": 0.098, "Pt": 0.116}}}, "structure": {"cell": {"a": 5.902, "c": 2.958}, "sites": [["Fe", "2e", 0, 0.5, 0.5], ["Fe", "4j", 0.2481, 0.2481, 0], ["Ir", "1b", 0, 0, 0.5], ["Pt", "1d", 0.5, 0.5, 0.5]], "relaxed_in": "r²SCAN", "starting_structure": "a calculated one from the Alexandria database"}, "ground_state": {"method": "r²SCAN", "program": "dft", "energy_above_hull_meV_per_atom": 19, "magnetic_order": "ferromagnetic"}, "notes_on_the_results": {"notes": ["Spin–orbit coupling is added to the collinear state by second variation. In r²SCAN the spin moments within atomic spheres are Fe1 2.89, Fe2 3.12, Ir 0.85, Pt 0.56 μB. The magnetic atoms are taken to be those of Fe1 and Fe2.", "The spins lie in the plane at right angles to c. Along c they cost 0.57 meV per magnetic atom more, so K = −5.29 MJ/m³, to within about 0.11 from the k-points and how they are summed.", "In meV per magnetic atom, the energy along a less that along c is made of −0.58 from spin–orbit coupling in second variation with smearing, +0.01 from removing the smearing and +0.01 from the dipolar fields between the atoms (without a sample's shape). Half the change in each element's spin–orbit energy is Fe +0.21, Ir −0.31, Pt −0.44. That splits what two elements cause together equally between them, and would add up to the first part if second order were exact.", "Orbital moments are means over a site's atoms, projected on orthogonalised (Löwdin) atomic orbitals, in second variation, and positive where parallel to the atom's spin.", "As a magnet it has no easy axis, and so no magnetic hardness.", "The dipolar part is summed over the spin density of the run without spin–orbit coupling. It leaves out each atom's field on itself, taking an atom to be all the points that lie nearest to it. With touching spheres as the atoms, it would be +0.00 meV per magnetic atom, in place of +0.01.", "In its projected form, r²SCAN sees the spin density only along the direction that is being tested, so a tilt of the spins away from that direction has no exchange field. Symmetry lets the spins cant when they lie along some of these directions. The projected form leaves out the energy of that canting, which can exceed the whole anisotropy, and reverse its sign.", "The finest k-mesh has 13,500 points. The directions' energies are summed on it by tetrahedra, which have no smearing but converge more slowly with the k-mesh. The density, the spin and orbital moments and the elements' shares have a Gaussian smearing of 0.1 eV. The PAW data and the cutoff, of 627 eV, are the defaults of the DFT code."]}, "run_times": {"this_property": ["r²SCAN single point (8 atoms, 500 k-points, spin-polarised): 94 s on 4 vCPUs (Intel Xeon).", "NumPy and SciPy, dipolar sum over the spin density: 10 s on 4 vCPUs (Intel Xeon).", "r²SCAN single point with force-theorem magnetic anisotropy, continued from the converged state, 2 runs (8 atoms, 500 k-points, spin-polarised): 15 min (4,000-point k-mesh for the non-self-consistent bands) and 27 min (13,500-point k-mesh for the non-self-consistent bands) on 4 vCPUs (Intel Xeon).", "Together these used 2.9 vCPU-hours."]}}